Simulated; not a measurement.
{"formula": "NiPdBi2", "space_group": "P-3m1", "property": "electric field gradients and quadrupole couplings", "method": {"name": "r²SCAN", "program": "our DFT code", "known_error": "In our tests on 74 crystals, 83 quadrupole couplings of various elements lay typically 10% from the measured ones, and within 25% four times in five, though small ones can be far off."}, "notes": ["The gradients are for atoms at rest. Vzz is the tensor's principal value of largest size. A coupling is the size of eQVzz/h, for the isotope's tabulated quadrupole moment Q (Stone, IAEA, INDC(NDS)-0833, 2021, and for Bi arXiv:2503.19488). The gradients are calculated with harder PAW data than usual, which can change the gradients at elements other than Bi by about a tenth.", "Spin–orbit coupling is left out, which can move the gradients at and beside Bi. In our tests it moved some heavy elements' by next to nothing, and Bi's in Bi₂Se₃ by over half.", "The gradient at Pd is what is left of large parts that cancel. In our repeats of gradients over 0.3 × 10²¹ V/m² that passed our other checks, our DFT code's and VASP's sizes differed by over a quarter at 3 of 36 sites of Pd and 12 of 55 of Pt.", "The gradient at Ni is less sure than the known error says. In our repeats of gradients over 0.3 × 10²¹ V/m² that passed our other checks, our DFT code's and VASP's sizes differed by over a quarter at 17 of 48 sites of Ni and 12 of 44 of Ir, against 4% of all others."], "caution": "Some of these results are doubtful; see the notes after them.", "structure": {"cell": {"a": 4.187, "c": 5.517}, "sites": [["Ni", "1a", 0, 0, 0], ["Pd", "1b", 0, 0, 0.5], ["Bi", "2d", "1/3", "2/3", 0.2295]], "relaxed_in": "r²SCAN", "starting_structure": "a guess, made by putting other elements into another crystal's structure, and relaxing or resizing it with learned potentials"}, "values": {"sites": {"Ni": {"Vzz_1e21_V_per_m2": -2.77, "asymmetry": 0.0, "isotope": "61Ni", "quadrupole_coupling_size_MHz": 10.9, "highest_NQR_line_MHz": 5.43}, "Pd": {"Vzz_1e21_V_per_m2": -5.67, "asymmetry": 0.0, "isotope": "105Pd", "quadrupole_coupling_size_MHz": 90.5, "highest_NQR_line_MHz": 27.2}, "Bi": {"Vzz_1e21_V_per_m2": 11.6, "asymmetry": 0.0, "Vzz_axis": "along c", "isotope": "209Bi", "quadrupole_coupling_size_MHz": 118, "highest_NQR_line_MHz": 19.7}}}, "ground_state": {"method": "r²SCAN", "program": "our DFT code", "energy_above_hull_meV_per_atom": 30, "magnetic_order": "none"}, "notes_on_the_results": {"notes": ["By Löwdin's projections, Bi's p orbital along the axis of Vzz holds 1.05 electrons, and the two across it 1.11 each on average. These counts move charge from anions to cations, so they compare only between sites with like neighbours, and to about 0.03 electron. In our tests an imbalance of under 0.2 electron followed the gradient poorly.", "At Ni and Pd, a coarser mesh of k-points may change the gradient by up to a quarter, or by 0.04 × 10²¹ V/m² where it is small."]}, "run_times": {"this_property": ["Our DFT code, r²SCAN single point with electric field gradients, 2 runs (4 atoms, 800 eV cutoff): 28 s (6,000 k-points) and 64 s (13,122 k-points) on 16 vCPUs (AMD EPYC).", "Our DFT code, r²SCAN single point (4 atoms, 2,916 k-points): 29 s on 4 vCPUs (AMD EPYC).", "Together these used 26 vCPU-minutes."]}}